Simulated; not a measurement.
{"formula": "IrGeP", "space_group": "Pmn2_1", "property": "lattice thermal conductivity", "of": {"temperature_K": 600}, "method": {"name": "the phonons' Boltzmann equation with three-phonon, four-phonon and isotope scattering, and wave-like tunnelling between branches, on forces from r²SCAN", "program": "The DFT code, phono3py 4.13 and FourPhonon 1.3, with our own scripts for the force constants", "known_error": "In our test of r²SCAN near 300 K on 44 crystals that are bonded in three dimensions, it lay typically 13% above single crystals' measured values and 50% above polycrystals', and one in ten was off by a factor of 2."}, "notes": ["The conductivity is a mean over directions, for the perfect lattice as it is at 0 K, whether or not that survives to this temperature.", "The force constants were fitted to the forces in 244 randomly displaced supercells, without the long-range forces of Born charges, for which the crystal's gap in r²SCAN is too narrow.", "The strongest bonds set the cubic forces' share, which says little of a loosely held atom.", "The carriers' medians are weighted by the heat that each mode carries, and that of the free path needn't be the product of the other two. These medians follow whichever modes still carry the heat, so more scattering can raise them.", "Branches are counted from the lowest at each wavevector.", "The phonons' mesh has 2,079 wavevectors, and a listed mode's share of the heat is that of all its equivalent wavevectors together. The modes nearest Γ also stand for the longer waves that the mesh misses, so their shares, and those of the lowest frequencies, depend on the mesh.", "The grains' walls are taken to scatter every phonon. The values by axis within one grain include tunnelling.", "The crystal is taken as perfectly ordered, and any mixing of its elements on one kind of site, as in a solid solution, would usually lower the conductivity, and greatly if their masses differ widely.", "Wavevectors q are in the reciprocal axes of the conventional cell.", "The values leave out spin–orbit coupling."], "caution": "The crystal's structure or ground state is in some doubt; see the notes after the results.", "structure": {"cell": {"a": 2.904, "b": 5.388, "c": 6.101}, "sites": [["Ir", "2a", 0, 0.2265, 0], ["Ge", "2a", 0, 0.4099, 0.3724], ["P", "2a", 0, 0.0816, 0.6323]], "relaxed_in": "r²SCAN", "starting_structure": "a calculated one from the Alexandria database"}, "values": {"conductivity_W_per_m_K": 13, "conductivity_by_axis_W_per_m_K": {"a": 13, "b": 12, "c": 14}, "isotopically_pure_conductivity_W_per_m_K": 13, "conductivity_in_100_nm_grains_W_per_m_K": 8.2, "conductivity_by_axis_within_one_100_nm_grain_W_per_m_K": {"a": 9.2, "b": 7.2, "c": 8.3}, "frequency_below_which_heat_is_carried_in_100_nm_grains_cm-1": {"50%": 100, "90%": 174}, "percent_of_heat_by_the_lowest_three_branches_in_100_nm_grains": 66, "lattice_thermal_diffusivity_mm2_per_s": 5.1, "isochoric_heat_capacity_MJ_per_m3_K": 2.52, "heat_carriers": {"median_free_path_nm": 46, "median_speed_km_per_s": 2.8, "median_lifetime_ps": 15, "percent_of_heat_capacity_that_carries_half_the_heat": 2.0}, "frequency_below_which_heat_is_carried_cm-1": {"50%": 84, "90%": 160}, "percent_of_heat_by_frequency_cm-1": {"0 to 20": 4, "20 to 40": 14, "40 to 60": 13, "60 to 80": 14, "80 to 100": 19, "100 to 120": 11, "120 to 140": 9, "140 to 160": 6, "160 to 180": 5, "180 to 200": 2, "over 200": 4}, "percent_of_heat_by_branch": {"1": 28, "2": 23, "3": 26, "4": 7, "5": 4, "6": 4, "7 to 18": 9}, "modes_that_carry_the_most_heat": [{"branch": 1, "at": "q = (1/21, 0, 0)", "equivalent_wavevectors": 2, "frequency_cm-1": 15, "speed_km_per_s": 2.7, "lifetime_ps": 560, "percent_of_heat": 2.4}, {"branch": 3, "at": "q = (1/21, 0, 1/9)", "equivalent_wavevectors": 4, "frequency_cm-1": 44, "speed_km_per_s": 5.5, "lifetime_ps": 54, "percent_of_heat": 1.7}, {"branch": 3, "at": "q = (0, 1/11, 0)", "equivalent_wavevectors": 2, "frequency_cm-1": 33, "speed_km_per_s": 5.7, "lifetime_ps": 89, "percent_of_heat": 1.7}, {"branch": 1, "at": "q = (0, 0, 1/9)", "equivalent_wavevectors": 2, "frequency_cm-1": 17, "speed_km_per_s": 2.8, "lifetime_ps": 300, "percent_of_heat": 1.5}, {"branch": 1, "at": "q = (1/21, 1/11, 1/9)", "equivalent_wavevectors": 8, "frequency_cm-1": 31, "speed_km_per_s": 3.1, "lifetime_ps": 75, "percent_of_heat": 1.3}, {"branch": 2, "at": "q = (0, 1/11, 1/9)", "equivalent_wavevectors": 4, "frequency_cm-1": 30, "speed_km_per_s": 3.5, "lifetime_ps": 99, "percent_of_heat": 1.3}, {"branch": 3, "at": "q = (1/21, 1/11, 1/9)", "equivalent_wavevectors": 8, "frequency_cm-1": 57, "speed_km_per_s": 5.5, "lifetime_ps": 20, "percent_of_heat": 1.1}, {"branch": 3, "at": "q = (0, 0, 1/9)", "equivalent_wavevectors": 2, "frequency_cm-1": 39, "speed_km_per_s": 6.2, "lifetime_ps": 45, "percent_of_heat": 1.1}], "heat_capacity_weighted_anharmonic_linewidth_percent_of_frequency": 1.1, "cubic_forces_at_classical_thermal_displacements_percent_of_harmonic": 18, "four_phonon_percent_of_heat_carrying_phonons_scattering": 7, "tunnelling_percent_of_conductivity": 0}, "ground_state": {"method": "r²SCAN", "program": "dft", "energy_above_hull_meV_per_atom": 10, "magnetic_order": "none"}, "notes_on_the_results": {"notes": ["The conductivity would be 8% higher without four-phonon scattering, and 2% lower in the relaxation-time approximation.", "Our own correction for the longest sound waves, which phono3py's mesh samples poorly, gives 8% of the conductivity.", "By the fitted force constants, the lowest optical mode at Γ is 117 cm⁻¹, moving the atoms mostly along a, with 99% of its kinetic energy on Ge; and the lowest mode of the waves that double the cell, at q = (0, 0, 1/2), is 75 cm⁻¹, moving the atoms mostly along a, with 58% of its kinetic energy on Ir and 35% on Ge. A mode can be low because its atoms are heavy, so these shares needn't show which atom is held most loosely.", "A separate calculation of its harmonic spectrum, by frozen waves, found no imaginary mode at its own wavevectors.", "The remaining notes are on the crystal's structure and ground state.", "In r²SCAN, a gap as narrow as this crystal's is often half the real one, or less."]}, "run_times": {"this_property": ["Drawing of randomly displaced supercells: 1 s on 4 vCPUs (AMD EPYC).", "r²SCAN single point, 210 runs: from 7 s (18 atoms, 60 k-points) to 43 s (30 atoms, 100 k-points) on 16 vCPUs (AMD EPYC), summing to 48 min.", "r²SCAN single point, 38 runs (18 atoms): from 17 s to 26 s (both of those: 48 k-points) on 4 vCPUs (AMD EPYC), summing to 13 min.", "phono3py and FourPhonon, phonon Boltzmann transport with three-phonon scattering and randomly sampled four-phonon processes, after a fit of force constants to given forces (6 atoms, 2,079 three-phonon q-points): 5.7 min on 16 vCPUs (AMD EPYC).", "Together these used 15 vCPU-hours."]}}